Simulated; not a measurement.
{"formula": "Mg2AgAu3", "space_group": "P4/mmm", "property": "Mössbauer parameters", "of": {"nucleus": "197Au"}, "method": {"name": "r²SCAN", "program": "dft", "known_error": "Those of linear gold(I) were 11 to 38% too small, and those of square-planar gold(III) up to 1.9 mm/s off, most of all where the measured one is near zero."}, "notes": ["Spin–orbit coupling is left out, which can move the gradients at and beside Au. In our tests it moved some heavy elements' by next to nothing, and Bi's in Bi₂Se₃ by over half.", "The line was fitted to shifts from −1.47 to +2.45 mm/s, so one outside that range may be further off."], "caution": "Some of these results are doubtful; see the notes after them.", "structure": {"cell": {"a": 3.313, "c": 9.542}, "sites": [["Mg", "2g", 0, 0, 0.3304], ["Ag", "1a", 0, 0, 0], ["Au", "1d", 0.5, 0.5, 0.5], ["Au", "2h", 0.5, 0.5, 0.1736]], "relaxed_in": "r²SCAN", "starting_structure": "a calculated one from the Alexandria database"}, "values": {"sites": {"Au1": {"isomer_shift_mm_per_s": null, "quadrupole_splitting_mm_per_s": -0.72, "Vzz_1e21_V_per_m2": -6.79, "asymmetry": 0, "Vzz_axis": "along c (towards a neighbouring Au)"}, "Au2": {"isomer_shift_mm_per_s": null, "quadrupole_splitting_mm_per_s": -0.36, "Vzz_1e21_V_per_m2": -3.35, "asymmetry": 0, "Vzz_axis": "along c"}}}, "ground_state": {"method": "r²SCAN", "program": "dft", "energy_above_hull_meV_per_atom": 9, "magnetic_order": "none"}, "notes_on_the_results": {"notes": ["The parameters are for atoms at rest. Velocities are for the γ ray of 77.3 keV. The splitting has the sign of eQVzz, for the ground level's tabulated quadrupole moment Q of +547 mb (Stone, IAEA, INDC(NDS)-0833, 2021). A site's number counts its element's sites in the structure's order.", "At Au1 the isomer shift comes out as +4.13 mm/s.", "At Au1, a coarser mesh of k-points changes the quadrupole splitting by 0.05 mm/s.", "At Au2 the isomer shift comes out as +2.99 mm/s.", "At Au2, a coarser mesh of k-points changes the quadrupole splitting by 0.04 mm/s.", "By Löwdin's projections in the DFT code, Au1's d orbitals hold 9.83 electrons, and dxy + dx²−y² − (dxz + dyz)/2 − dz² is +0.01, with z along the axis of Vzz; Au2's d orbitals hold 9.83 electrons, and dxy + dx²−y² − (dxz + dyz)/2 − dz² is 0.00, with z along the axis of Vzz. These counts move charge from anions to cations, so they compare only between sites with like neighbours, and to about 0.03 electron. A positive imbalance makes Vzz more positive, but uneven p orbitals, which aren't counted, often outweigh it.", "The isomer shift is against a source in Pt, from the density at the nucleus by a straight line that is fitted to the measured shifts of 12 sites. It misses those by nearly a fifth of their range, so the shift isn't given as a value."]}, "run_times": {"this_property": ["r²SCAN single point with electric field gradients (6 atoms, 3,888 k-points): 55 s on 4 vCPUs (Intel Xeon).", "r²SCAN single point with electric field gradients on a coarser k-mesh as a check (6 atoms, 1,800 k-points): 22 s on 4 vCPUs (Intel Xeon).", "r²SCAN single point (6 atoms, 864 k-points): 18 s on 4 vCPUs (AMD EPYC).", "Together these used 6.3 vCPU-minutes."]}}